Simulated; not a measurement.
{"formula": "Ca2Ga7Ge", "space_group": "P-4m2", "property": "orbital make-up of the electronic states", "method": {"name": "r²SCAN, with Löwdin's projections of the states", "program": "our DFT code", "known_error": "In our tests on 61 crystals, our DFT code and VASP agreed within 0.05 eV on a centre and 1 point on a share nine times in ten, but another choice of orbitals often changes a share by 10 to 60% of itself, and typically moves a centre by 0.1 eV, or by 0.3 for an early metal's d and 0.7 for a metal's p."}, "notes": ["Our DFT code projects the states on free atoms' orbitals, made orthogonal by Löwdin's method, and our own script averages over energy, so counts and shares are approximate.", "A shell's centre is the mean energy of the middle 80% of its filled states, over all its element's atoms, and its marks are the means around their 10% and 90% points. Its count includes its share of the bonds, so a formally empty shell has one too.", "Energies are from the Fermi level, and states are counted down to −17 eV. A shell may have gaps between its marks, so its centre is a mean and needn't be a level. Weight in a distant band can pull a mark far out, and the centre too.", "Densities of states are of both spins, and are converged to about 5%, except beside narrow peaks and in dips. Those at the Fermi level are averaged over about 0.1 eV, so beside a steep edge they take in its tail.", "The rest of the states lies in shells that aren't named, such as most elements' outer s, or in no orbital, as between the atoms. Most metals' empty p shells aren't projected on, so their neighbours' counts and shares take in part of that weight.", "The empty d shell of Ca is projected on for the shares, and not for the counts.", "The d shell of Ca is wide enough to take in part of the neighbours' states, so its weight at the Fermi level can be too high."], "structure": {"cell": {"a": 4.404, "c": 10.407}, "sites": [["Ca", "2g", 0, 0.5, 0.2486], ["Ga", "1a", 0, 0, 0], ["Ga", "1b", 0.5, 0.5, 0], ["Ga", "1c", 0.5, 0.5, 0.5], ["Ga", "2g", 0, 0.5, 0.6321], ["Ga", "2g", 0, 0.5, 0.867], ["Ge", "1d", 0, 0, 0.5]], "relaxed_in": "r²SCAN", "starting_structure": "a calculated one from the Alexandria database"}, "values": {"filled_shells": {"Ga 4s": {"electrons_per_atom": 1.1, "centre_eV": -6.93, "lower_mark_eV": -10.7, "upper_mark_eV": -2.3}, "Ga 4p": {"electrons_per_atom": 2.3, "centre_eV": -3.85, "lower_mark_eV": -9.0, "upper_mark_eV": -1.0}, "Ge 4s": {"electrons_per_atom": 1.4, "centre_eV": -8.37, "lower_mark_eV": -11.6, "upper_mark_eV": -2.0}, "Ge 4p": {"electrons_per_atom": 2.7, "centre_eV": -3.93, "lower_mark_eV": -8.4, "upper_mark_eV": -1.1}}, "states_at_the_fermi_level_per_eV_per_atom": 0.21, "mean_states_per_eV_per_atom_in_ranges_from_the_fermi_level": {"−1.5 to 0 eV": 0.27, "−0.3 to 0 eV": 0.2, "0 to 0.3 eV": 0.23, "0 to 1.5 eV": 0.41}, "shares_at_the_fermi_level_percent": {"Ga 4p": 55, "Ga 4s": 15, "Ca 3d": 13, "Ge 4p": 9, "Ge 4s": 4, "the rest": 5}, "states_at_the_fermi_level_per_eV_per_atom_of_its_element": {"Ca 3d": 0.13, "Ga 4s": 0.045, "Ga 4p": 0.17, "Ge 4s": 0.077, "Ge 4p": 0.19}}, "ground_state": {"method": "r²SCAN", "program": "our DFT code", "energy_above_hull_meV_per_atom": 47, "magnetic_order": "none"}, "notes_on_the_results": {"notes": ["Within 1.5 eV of the Fermi level the density of states, per eV and atom and averaged over about 0.1 eV, is highest (0.58) at +0.90 eV. Within 1.5 eV of the Fermi level it is lowest (0.20) at −0.15 eV."]}, "run_times": {"this_property": ["Our DFT code, r²SCAN single point with density of states, 2 runs (10 atoms, 256 k-points, 1,575-point k-mesh for the density of states): 32 to 37 s each on 16 vCPUs (AMD EPYC).", "Of these, the runs added for the analysis of the shells (methods run: r²SCAN) used 8.5 vCPU-minutes.", "Of these, the runs added for the analysis of the Fermi level (methods run: r²SCAN) used 9.9 vCPU-minutes.", "A calculation may also rest on runs that weren't added for it."]}}